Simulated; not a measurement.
{"formula": "CaRh3Sn2", "space_group": "P6mm", "property": "Bader charges", "method": {"name": "r²SCAN, with Bader's analysis of the density", "program": "our DFT code", "known_error": "In our tests on over 100 crystals, our DFT code's and VASP's mean charges of an element differed by 0.01 e in the median, and by about 0.3 e at most, in perchlorates, where our DFT code's match a calculation with all the electrons."}, "notes": ["A Bader charge is not an oxidation state: in a salt it's usually smaller, and in an alloy it also counts how the atoms share the space.", "Our own script averages the atoms' charges, and gives any maximum of the density on a bond between two like atoms of a non-metal or metalloid to those atoms.", "Electrons between the atoms, as in an electride, count as an atom's unless the density has a maximum there.", "The values leave out spin–orbit coupling."], "structure": {"cell": {"a": 5.787, "c": 4.121}, "sites": [["Ca", "1a", 0, 0, 0], ["Rh", "3c", 0.5, 0, 0.2036], ["Sn", "2b", "1/3", "2/3", 0.7011]], "relaxed_in": "r²SCAN", "starting_structure": "a calculated one from the Alexandria database"}, "values": {"mean_charges_e": {"Ca": 1.41, "Rh": -0.77, "Sn": 0.46}, "mean_basin_volumes_Å3": {"Ca": 14.8, "Rh": 21.4, "Sn": 20.3}}, "ground_state": {"method": "r²SCAN", "program": "our DFT code", "energy_above_hull_meV_per_atom": 0, "magnetic_order": "none"}, "run_times": {"this_property": ["Our DFT code, r²SCAN single point with Bader charges (6 atoms, 972 k-points): 18 s on 4 vCPUs (AMD EPYC)."]}}